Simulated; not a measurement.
{"formula": "NiIr5Ga6", "space_group": "P2/m", "property": "electric field gradients and quadrupole couplings", "method": {"name": "r²SCAN", "program": "our DFT code", "known_error": "These runs use's own PAW data, which differ from the ground state's."}, "notes": ["The gradients are for atoms at rest. Vzz is the tensor's principal value of largest size. A coupling is the size of eQVzz/h, for the isotope's tabulated quadrupole moment Q (Stone, IAEA, INDC(NDS)-0833, 2021). A site's number counts its element's sites in the structure's order.", "Spin–orbit coupling is left out, which can move the gradients at and beside Ir. In our tests it moved some heavy elements' by next to nothing, and Bi's in Bi₂Se₃ by over half."], "caution": "Some of these results are doubtful; see the notes after them.", "structure": {"cell": {"a": 4.341, "b": 5.818, "c": 6.645, "beta": 102.77}, "sites": [["Ni", "1a", 0, 0, 0], ["Ir", "1b", 0, 0.5, 0], ["Ir", "2m", 0.3182, 0, 0.6702], ["Ir", "2n", 0.3235, 0.5, 0.6642], ["Ga", "2j", 0.5, 0.2453, 0], ["Ga", "4o", 0.1758, 0.2482, 0.3289]], "relaxed_in": "r²SCAN", "starting_structure": "a calculated one from the Alexandria database"}, "values": {"sites": {"Ni": {"Vzz_1e21_V_per_m2": -0.59, "asymmetry": 0.59, "isotope": "61Ni", "quadrupole_coupling_size_MHz": 2.3, "highest_NQR_line_MHz": 1.21}, "Ir1": {"Vzz_1e21_V_per_m2": -14.7, "asymmetry": 0.67, "Vzz_axis": "towards a neighbouring Ir", "isotope": "191Ir", "quadrupole_coupling_size_MHz": 291, "highest_NQR_line_MHz": 156}, "Ir2": {"Vzz_1e21_V_per_m2": -9.6, "asymmetry": 0.63, "Vzz_axis": "along b", "isotope": "191Ir", "quadrupole_coupling_size_MHz": 189, "highest_NQR_line_MHz": 101}, "Ir3": {"Vzz_1e21_V_per_m2": 15.3, "asymmetry": 0.13, "Vzz_axis": "at 51° to its shortest bond (to Ga)", "isotope": "191Ir", "quadrupole_coupling_size_MHz": 303, "highest_NQR_line_MHz": 152}, "Ga1": {"Vzz_1e21_V_per_m2": -3.5, "asymmetry": 0.4, "isotope": "69Ga", "quadrupole_coupling_size_MHz": 14.5, "highest_NQR_line_MHz": 7.42}, "Ga2": {"Vzz_1e21_V_per_m2": -2.27, "asymmetry": 0.96, "isotope": "69Ga", "quadrupole_coupling_size_MHz": 9.39, "highest_NQR_line_MHz": 5.37}}}, "ground_state": {"method": "r²SCAN", "program": "our DFT code", "energy_above_hull_meV_per_atom": 30, "magnetic_order": "none"}, "notes_on_the_results": {"notes": ["By Löwdin's projections in our DFT code, Ir1's d orbitals hold 8.19 electrons, and dxy + dx²−y² − (dxz + dyz)/2 − dz² is +0.04, with z along the axis of Vzz; Ir2's d orbitals hold 8.16 electrons, and dxy + dx²−y² − (dxz + dyz)/2 − dz² is +0.04, with z along the axis of Vzz; Ir3's d orbitals hold 8.15 electrons, and dxy + dx²−y² − (dxz + dyz)/2 − dz² is −0.05, with z along the axis of Vzz. These counts move charge from anions to cations, so they compare only between sites with like neighbours, and to about 0.03 electron. A positive imbalance makes Vzz more positive, but uneven p orbitals, which aren't counted, often outweigh it.", "The gradient at Ir1, Ir2 and Ir3 is less sure than the known error says.", "The gradient at Ni is less sure than the known error says. In our repeats of gradients over 0.3 × 10²¹ V/m² that passed our other checks, our DFT code's and VASP's sizes differed by over a quarter at 17 of 48 sites of Ni, against 4% of the sites of most other elements.", "At Ni, Ga1 and Ga2, a coarser mesh of k-points may change the gradient by up to a quarter, or by 0.04 × 10²¹ V/m² where it is small.", "Where the asymmetry is near 1, Vzz's sign and axis say little."]}, "run_times": {"this_property": ["Our DFT code, r²SCAN single point with electric field gradients (12 atoms, 1,170 k-points): 49 s on 16 vCPUs (Intel Xeon).", "Our DFT code, r²SCAN single point with electric field gradients on a coarser k-mesh as a check (12 atoms, 546 k-points): 76 s on 4 vCPUs (Intel Xeon).", "Our DFT code, r²SCAN single point (12 atoms, 546 k-points): 23 s on 16 vCPUs (AMD EPYC).", "Together these used 24 vCPU-minutes."]}}